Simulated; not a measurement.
{"formula": "CoGaGe", "space_group": "F-43m", "property": "Bader charges", "method": {"name": "r²SCAN, with Bader's analysis of the density", "program": "our DFT code", "known_error": "In our tests on over 100 crystals, our DFT code's and VASP's mean charges of an element differed by 0.01 e in the median, and by about 0.3 e at most, in perchlorates, where our DFT code's match a calculation with all the electrons."}, "notes": ["A Bader charge is not an oxidation state: in a salt it's usually smaller, and in an alloy it also counts how the atoms share the space.", "Our own script averages the atoms' charges, and gives any maximum of the density on a bond between two like atoms of a non-metal or metalloid to those atoms.", "Electrons between the atoms, as in an electride, count as an atom's unless the density has a maximum there.", "The remaining notes are on the crystal's structure and ground state.", "r²SCAN puts the magnetic metals Cr, Fe and Co too low in energy beside many of their compounds, so one that has been made can seem unstable, most of all where that element is among its competing phases."], "caution": "The crystal's structure or ground state is in some doubt; see the notes after the results.", "values": {"mean_charges_e": {"Co": -0.48, "Ga": 0.46, "Ge": 0.02}, "mean_basin_volumes_Å3": {"Co": 13.2, "Ga": 13.7, "Ge": 16.7}}, "structure": {"cell": {"a": 5.586}, "sites": [["Co", "4a", 0, 0, 0], ["Ga", "4c", 0.25, 0.25, 0.25], ["Ge", "4d", 0.75, 0.75, 0.75]], "relaxed_in": "r²SCAN", "starting_structure": "a calculated one from the Alexandria database"}, "ground_state": {"method": "r²SCAN", "program": "our DFT code", "energy_above_hull_meV_per_atom": 77, "magnetic_order": "none"}, "notes_on_the_results": {"notes": ["The remaining notes are on the crystal's structure and ground state.", "Another structure of this formula, one built by analogy with a form of NaCoGe, in space group P4/nmm, lies 77 meV per atom below the crystal."]}, "run_times": {"this_property": ["Our DFT code, r²SCAN single point with Bader charges (3 atoms, 17×17×17 k-mesh): 10 s on 4 vCPUs (AMD EPYC)."]}}